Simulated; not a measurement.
{"formula": "Pd12CuGa3", "space_group": "P4/mmm", "property": "electric field gradients and quadrupole couplings", "method": {"name": "r²SCAN", "program": "our DFT code", "known_error": "In our tests on 74 crystals, 83 quadrupole couplings of various elements lay typically 10% from the measured ones, and within 25% four times in five, though small ones can be far off."}, "notes": ["The gradients are for atoms at rest. Vzz is the tensor's principal value of largest size. A coupling is the size of eQVzz/h, for the isotope's tabulated quadrupole moment Q (Stone, IAEA, INDC(NDS)-0833, 2021). A site's number counts its element's sites in the structure's order."], "caution": "Some of these results are doubtful; see the notes after them.", "values": {"sites": {"Pd1": {"Vzz_1e21_V_per_m2": 2.25, "asymmetry": 0.0, "isotope": "105Pd", "quadrupole_coupling_size_MHz": 36.0, "highest_NQR_line_MHz": 10.8}, "Pd2": {"Vzz_1e21_V_per_m2": -4.63, "asymmetry": 0.0, "isotope": "105Pd", "quadrupole_coupling_size_MHz": 73.9, "highest_NQR_line_MHz": 22.2}, "Pd3": {"Vzz_1e21_V_per_m2": -3.31, "asymmetry": 0.0, "isotope": "105Pd", "quadrupole_coupling_size_MHz": 52.8, "highest_NQR_line_MHz": 15.8}, "Pd4": {"Vzz_1e21_V_per_m2": 2.04, "asymmetry": 0.73, "isotope": "105Pd", "quadrupole_coupling_size_MHz": 32.5, "highest_NQR_line_MHz": 8.99}, "Pd5": {"Vzz_1e21_V_per_m2": -5.25, "asymmetry": 0.17, "isotope": "105Pd", "quadrupole_coupling_size_MHz": 83.7, "highest_NQR_line_MHz": 25.0}, "Cu": {"Vzz_1e21_V_per_m2": 0.81, "asymmetry": 0.0, "Vzz_axis": "along c", "isotope": "63Cu", "quadrupole_coupling_size_MHz": 4.3, "highest_NQR_line_MHz": 2.15}, "Ga1": {"Vzz_1e21_V_per_m2": 0.05, "asymmetry": 0.0, "isotope": "69Ga", "quadrupole_coupling_size_MHz": 0.2, "highest_NQR_line_MHz": 0.1}, "Ga2": {"Vzz_1e21_V_per_m2": -0.48, "asymmetry": 0.0, "isotope": "69Ga", "quadrupole_coupling_size_MHz": 1.98, "highest_NQR_line_MHz": 0.992}}}, "structure": {"cell": {"a": 3.913, "c": 15.187}, "sites": [["Pd", "1a", 0, 0, 0], ["Pd", "1b", 0, 0, 0.5], ["Pd", "2g", 0, 0, 0.2474], ["Pd", "4i", 0, 0.5, 0.1234], ["Pd", "4i", 0, 0.5, 0.3733], ["Cu", "1c", 0.5, 0.5, 0], ["Ga", "1d", 0.5, 0.5, 0.5], ["Ga", "2h", 0.5, 0.5, 0.2496]], "relaxed_in": "r²SCAN", "starting_structure": "a calculated one from the Alexandria database"}, "ground_state": {"method": "r²SCAN", "program": "our DFT code", "energy_above_hull_meV_per_atom": 61, "magnetic_order": "none"}, "notes_on_the_results": {"notes": ["By Löwdin's projections, Cu's d orbitals hold 9.74 electrons, and dxy + dx²−y² − (dxz + dyz)/2 − dz² is +0.01, with z along the axis of Vzz. These counts move charge from anions to cations, so they compare only between sites with like neighbours, and to about 0.03 electron. A positive imbalance makes Vzz more positive, but uneven p orbitals, which aren't counted, often outweigh it.", "The gradient at Pd1, Pd2, Pd3, Pd4 and Pd5 is what is left of large parts that cancel. In our repeats of gradients over 0.3 × 10²¹ V/m² that passed our other checks, our DFT code's and VASP's sizes differed by over a quarter at 3 of 36 sites of Pd and 12 of 55 of Pt.", "At Pd1, Pd2, Pd3, Pd4, Pd5, Ga1 and Ga2, a coarser mesh of k-points may change the gradient by up to a quarter, or by 0.04 × 10²¹ V/m² where it is small."]}, "run_times": {"this_property": ["Our DFT code, r²SCAN single point with electric field gradients (16 atoms, 768 k-points): 37 s on 16 vCPUs (Intel Xeon).", "Our DFT code, r²SCAN single point with electric field gradients (16 atoms, 392 k-points): 61 s on 4 vCPUs (Intel Xeon).", "Our DFT code, r²SCAN single point (16 atoms, 864 k-points): 35 s on 16 vCPUs (Intel Xeon).", "Together these used 23 vCPU-minutes."]}}